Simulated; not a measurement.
{"formula": "Ni9ZnAs2", "space_group": "I4/mmm", "property": "altermagnetism and spin splitting", "method": {"name": "r²SCAN", "program": "dft", "known_error": "Its classing of a given order agreed with a second analysis for all 137 antiferromagnets in our tests, so it is as sure as the calculated order and structure."}, "notes": ["The remaining notes are on the crystal's structure and ground state.", "r²SCAN can give a metal moments that are too large, or that the real one lacks, and can choose the wrong order."], "caution": "The crystal's structure or ground state is in some doubt; see the notes after the results.", "values": {"is_altermagnet": false, "largest_spin_moment_within_a_sphere_μB": 0.76}, "structure": {"cell": {"a": 3.575, "c": 20.943}, "sites": [["Ni", "2a", 0, 0, 0], ["Ni", "4d", 0, 0.5, 0.25], ["Ni", "4e", 0, 0, 0.3357], ["Ni", "8g", 0, 0.5, 0.0826], ["Zn", "2b", 0, 0, 0.5], ["As", "4e", 0, 0, 0.169]], "relaxed_in": "r²SCAN", "starting_structure": "a calculated one, made by putting other elements into a structure from the Materials Project or the Crystallography Open Database and relaxing it with the learned potential PET-OMat"}, "ground_state": {"method": "r²SCAN", "program": "dft", "energy_above_hull_meV_per_atom": 63, "magnetic_order": "antiferromagnetic", "kind_of_order_is_decided_in_this_method": false}, "notes_on_the_results": {"notes": ["In the calculated order, spins are parallel out to 6.67 Å, and opposed in all of the Ni4–Ni4 pairs at 7.01 Å and in none of the Ni1–Ni1 pairs at 7.15 Å. An element's sites are numbered as they come in the structure. The real crystal's pattern can be another.", "It isn't an altermagnet, since a translation takes one spin's atoms to the other's, which makes the two spins' bands the same at every k-point. None of the orders that were searched is one.", "The remaining notes are on the crystal's structure and ground state.", "The magnetic order is undecided, since the lowest states are too close to rank with confidence."]}}